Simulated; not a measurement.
{"material": "La(111) on PtSi(011) (MnP structure)", "family": "metal films on ceramics with which they would react", "design": {"metal": "La(111)", "substrate": "PtSi(011)"}, "interface": "La(111) on PtSi(011) (MnP structure)", "metal_structure": "fcc", "model": "A clean film on a clean face, at 0 K. It is strained to a common cell with at least six of its atoms to a layer, and never to a smaller one or a multiple of that, even where the two lattices match, so it usually meets the face at many different sites. The work of adhesion is the work to part them, or twice the metal's surface energy if that is less. The contact angle follows from it by the Young–Dupré equation.", "method": "r²SCAN+rVV10 with PAW at 450 eV, in the DFT code. The learned potential PET-MAD searched for the face's reconstruction and the film's placing, and DFT relaxed the lowest that it found, with the ceramic's lower half held and the film's outer layers rigid. There is no dipole correction. Each material's crystal and surface energy, and an insulator's band edges, were calculated once beforehand, and aren't among this design's timed runs.", "check_against_measurements": {"summary": "This method failed its check. On 45 pairs that would react, changes in the work of adhesion were 1.3 J/m² from those of liquid drops, mostly read at second hand, where 0.45 was allowed and predicting none gives 0.94. Under half of the large changes had the right sign. The drops' works were divided by 0.78, for temperature. A real drop lies on the products of its reaction, while this film lies on the unreacted crystal. The angle was not scored, and the height and any barrier are unchecked.", "properties": {}}, "known_limit": "The work to part is the strained film's, while the metal's surface energy is the unstrained one. The contact angle, the cap on the work of adhesion and any interface energy therefore mix the two, and may be biased where the strain changes the film's area by over 5%, as it does in this cell. The size of that bias wasn't calculated.", "warnings": ["To fit the cell, the film is strained by over 7% in one direction, far more than a thick film would hold. The work to part is that strained film's, while the metal's surface energy, which sets the contact angle and caps the work of adhesion, is the unstrained one."], "work_of_adhesion_J_per_m2": 1.7, "work_to_part_J_per_m2": 3.05, "work_to_part_before_sides_relax_J_per_m2": 3.37, "work_to_part_by_PET_MAD_J_per_m2": 2.7, "given_back_as_sides_relax_J_per_m2": {"film": 0.19, "ceramic": 0.13}, "contact_angle_degrees": 0, "metal_surface_energy_J_per_m2": 0.85, "ceramic_surface_energy_mean_of_both_faces_J_per_m2": 1.5, "first_layer_above_highest_ceramic_atom_angstrom": 1.9, "first_layer_to_nearest_ceramic_atom": {"La–Si": {"least_angstrom": 2.94, "mean_angstrom": 3.09, "film_atoms": 6, "film_atoms_near_the_least": 6, "near_means_within_angstrom": 0.35}, "La–Pt": {"least_angstrom": 2.96, "mean_angstrom": 3.18, "film_atoms": 6, "film_atoms_near_the_least": 4, "near_means_within_angstrom": 0.35}}, "in_the_top_angstrom_of_a_cell_of_the_bare_face": "2 Si and 2 Pt", "area_angstrom2": 77.8, "film_principal_strains": [0.0833, 0.0098], "angle_as_laid_between_film_shortest_in_plane_bond_and_face_shortest_repeat_degrees": 0.0, "k_mesh": [4, 2, 1], "crystals": ["PtSi is indexed in Pnma, with a = 5.602 Å, b = 3.598 Å, c = 5.934 Å, as DFT relaxed it. It started from the Crystallography Open Database's entry 2106969, which PET-MAD relaxed first."], "structure_relaxed_by_PET_MAD": {"cell_angstrom": [[0.0, 6.94, 0.0], [-11.204, 0.0, 0.0], [0.0, 0.0, 29.794]], "elements": ["Si", "Si", "Si", "Si", "Pt", "Pt", "Pt", "Pt", "Pt", "Pt", "Pt", "Pt", "Si", "Si", "Si", "Si", "Si", "Si", "Si", "Si", "Pt", "Pt", "Pt", "Pt", "Pt", "Pt", "Pt", "Pt", "Si", "Si", "Si", "Si", "Si", "Si", "Si", "Si", "Pt", "Pt", "Pt", "Pt", "Pt", "Pt", "Pt", "Pt", "Si", "Si", "Si", "Si", "La", "La", "La", "La", "La", "La", "La", "La", "La", "La", "La", "La", "La", "La", "La", "La", "La", "La", "La", "La", "La", "La", "La", "La"], "positions_angstrom": [[-3.781, 2.981, 5.501], [-9.383, 2.981, 5.501], [-4.62, 6.449, 5.5], [-10.222, 6.449, 5.5], [-2.814, 5.042, 6.463], [-8.416, 5.042, 6.463], [-5.586, 1.569, 6.464], [-11.189, 1.569, 6.464], [-11.165, 4.416, 6.581], [-5.563, 4.416, 6.581], [-2.838, 0.948, 6.579], [-8.44, 0.948, 6.579], [-1.79, 2.991, 7.358], [-7.392, 2.991, 7.358], [-1.009, 6.46, 7.358], [-6.612, 6.46, 7.358], [-3.863, 4.65, 8.529], [-9.465, 4.65, 8.529], [-4.541, 1.18, 8.53], [-10.143, 1.18, 8.53], [-2.833, 6.689, 9.333], [-8.436, 6.689, 9.333], [-5.57, 3.218, 9.333], [-11.172, 3.218, 9.333], [-0.011, 6.127, 9.596], [-5.648, 6.098, 9.656], [-2.756, 2.629, 9.659], [-8.392, 2.658, 9.599], [-1.76, 4.701, 10.371], [-7.373, 4.677, 10.551], [-1.032, 1.206, 10.551], [-6.643, 1.23, 10.373], [-3.782, 6.44, 11.659], [-9.401, 6.292, 11.632], [-4.62, 2.968, 11.659], [-10.204, 2.821, 11.631], [-2.833, 1.548, 12.759], [-8.372, 1.414, 12.268], [-5.567, 5.018, 12.754], [-0.03, 4.884, 12.265], [-0.011, 0.796, 12.753], [-5.604, 0.894, 12.485], [-2.798, 4.366, 12.482], [-8.392, 4.268, 12.757], [-1.879, 6.382, 13.6], [-7.464, 6.426, 13.6], [-0.936, 2.956, 13.598], [-6.524, 2.913, 13.598], [-3.457, 4.19, 15.346], [-1.394, 1.131, 16.013], [-7.016, 4.597, 16.016], [-4.957, 0.725, 15.349], [-10.498, 5.301, 15.158], [-9.113, 1.836, 15.159], [-3.475, -0.368, 18.543], [-1.29, 3.536, 18.369], [-7.147, 0.074, 18.37], [-4.956, 3.102, 18.556], [-10.535, -0.319, 18.552], [-9.109, 3.153, 18.546], [-3.291, 4.689, 21.274], [-1.423, 1.219, 21.274], [-7.025, 4.689, 21.274], [-5.158, 1.219, 21.274], [-10.76, 4.689, 21.274], [-8.893, 1.219, 21.274], [-3.291, 7.002, 24.294], [-1.423, 3.532, 24.294], [-7.025, 7.002, 24.294], [-5.158, 3.532, 24.294], [-10.76, 7.002, 24.294], [-8.893, 3.532, 24.294]]}, "structure_relaxed_by_DFT": {"cell_angstrom": [[0.0, 6.94, 0.0], [-11.204, 0.0, 0.0], [0.0, 0.0, 29.794]], "elements": ["Si", "Si", "Si", "Si", "Pt", "Pt", "Pt", "Pt", "Pt", "Pt", "Pt", "Pt", "Si", "Si", "Si", "Si", "Si", "Si", "Si", "Si", "Pt", "Pt", "Pt", "Pt", "Pt", "Pt", "Pt", "Pt", "Si", "Si", "Si", "Si", "Si", "Si", "Si", "Si", "Pt", "Pt", "Pt", "Pt", "Pt", "Pt", "Pt", "Pt", "Si", "Si", "Si", "Si", "La", "La", "La", "La", "La", "La", "La", "La", "La", "La", "La", "La", "La", "La", "La", "La", "La", "La", "La", "La", "La", "La", "La", "La"], "positions_angstrom": [[-3.781, 2.981, 5.501], [-9.383, 2.981, 5.501], [-4.62, 6.449, 5.5], [-10.222, 6.449, 5.5], [-2.814, 5.042, 6.463], [-8.416, 5.042, 6.463], [-5.586, 1.569, 6.464], [-11.189, 1.569, 6.464], [-11.165, 4.416, 6.581], [-5.563, 4.416, 6.581], [-2.838, 0.948, 6.579], [-8.44, 0.948, 6.579], [-1.79, 2.991, 7.358], [-7.392, 2.991, 7.358], [-1.009, 6.46, 7.358], [-6.612, 6.46, 7.358], [-3.863, 4.65, 8.529], [-9.465, 4.65, 8.529], [-4.541, 1.18, 8.53], [-10.143, 1.18, 8.53], [-2.833, 6.689, 9.333], [-8.436, 6.689, 9.333], [-5.57, 3.218, 9.333], [-11.172, 3.218, 9.333], [-0.024, 6.142, 9.602], [-5.639, 6.105, 9.656], [-2.765, 2.636, 9.654], [-8.378, 2.672, 9.601], [-1.77, 4.703, 10.366], [-7.369, 4.693, 10.546], [-1.035, 1.223, 10.545], [-6.632, 1.233, 10.37], [-3.772, 6.411, 11.65], [-9.388, 6.314, 11.636], [-4.632, 2.94, 11.649], [-10.22, 2.844, 11.635], [-2.8, 1.53, 12.561], [-8.362, 1.439, 12.262], [-5.606, 5.003, 12.553], [-0.042, 4.909, 12.262], [0.024, 0.83, 12.716], [-5.619, 0.868, 12.501], [-2.784, 4.332, 12.493], [-8.43, 4.3, 12.717], [-1.845, 6.399, 13.517], [-7.446, 6.427, 13.594], [-0.959, 2.956, 13.594], [-6.558, 2.936, 13.52], [-3.385, 4.441, 15.389], [-1.445, 1.044, 15.961], [-6.97, 4.515, 15.966], [-5.045, 0.98, 15.409], [-10.456, 5.351, 15.126], [-9.161, 1.882, 15.123], [-3.483, -0.523, 18.536], [-1.307, 3.486, 18.331], [-7.125, 0.015, 18.337], [-4.943, 2.951, 18.543], [-10.514, -0.38, 18.564], [-9.118, 3.088, 18.553], [-3.288, 4.794, 21.418], [-1.421, 1.324, 21.418], [-7.023, 4.794, 21.418], [-5.156, 1.324, 21.418], [-10.758, 4.794, 21.418], [-8.89, 1.324, 21.418], [-3.288, 7.107, 24.438], [-1.421, 3.637, 24.438], [-7.023, 7.107, 24.438], [-5.156, 3.637, 24.438], [-10.758, 7.107, 24.438], [-8.89, 3.637, 24.438]]}, "work_of_adhesion_is_capped": "The calculated work to part is larger than the metal's own work of cohesion, so the work of adhesion is the latter. The work to part is the interface's, and a margin of under about 0.1 J/m² doesn't settle which would break first.", "notes_on_the_results": {"warnings": ["Relaxed from where they part, the two sides would give 3.11 J/m². The work to part is less, since a side lies lower when it's relaxed as it was first made.", "By PET-MAD's energies of known phases, these two would react, by 0.70 eV an atom. This is their contact before any new phase has grown."]}, "run_times": ["search of a film's placings with PET-MAD (72 atoms): 79 s on 16 vCPUs (Intel Xeon).", "r²SCAN+rVV10 relaxation of a slab, 5 runs (24 to 72 atoms): 34 to 362 s each on 16 vCPUs (AMD EPYC, Intel Xeon)."]}